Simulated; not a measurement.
{"formula": "GdRu4B4", "space_group": "I4_1/acd", "property": "relaxed structure and formation energy", "method": {"name": "r²SCAN", "program": "dft", "known_error": "On alloys and other crystals with few anions or none in our tests, it missed measured formation enthalpies by 0.05 eV per atom and volumes by 1.5% on average. Its competing phases and elements may have used any of our builds. Put on one zero, their energies agreed within 0.13 meV per atom in nine of ten, but about one magnetic run in fifty ended in another state."}, "notes": ["A learned potential took the relaxation's first steps, and DFT finished it. No distortion of lower symmetry was looked for, except any that an order of spins or orbitals brings, so the crystal may be unstable against one.", "The hull is built from a list of measured and predicted phases of these elements, in the same method. Most of those were relaxed by a learned potential and then loosely by DFT, which in a few left the potential's cell as it was.", "In our tests the cohesive energies of 22 transition metals missed by 0.4 eV per atom on average, and a compound carries its elements' errors in proportion.", "The states at the Fermi level are averaged over about 0.1 eV.", "The formation energy is relative to ferromagnetic hcp Gd, hcp Ru and α-rhombohedral B.", "r²SCAN can choose the wrong magnetic order in a metal."], "caution": "Some of these results are doubtful; see the notes after them.", "values": {"formation_energy_eV_per_atom": -0.51, "energy_above_hull_meV_per_atom": 0, "cohesive_energy_eV_per_atom": 6.51, "band_gap_eV": 0.0, "states_at_fermi_level_per_eV_per_atom": 0.75, "unenhanced_sommerfeld_coefficient_mJ_per_K2_per_mol_of_atoms": 1.77, "density_g_per_cm3": 9.6, "volume_Å3_per_atom": 11.62, "magnetic_order": "antiferromagnetic", "kind_of_order_is_decided_in_this_method": false, "net_moment_μB_per_formula_unit": 0.0, "dimensions_of_bonding": 3, "is_polar": false, "nearest_neighbours_Å": {"B–B": 1.8, "Ru–B": 2.13, "Gd–Ru": 2.92}, "neighbours": {"Gd": "12 Ru (4 at 2.92, 4 at 3.16 and 4 at 3.21 Å) and 12 B (4 at 2.97, 4 at 3.01 and 4 at 3.19 Å)", "Ru": "5 B at 2.13 to 2.28 Å, 6 Ru at 2.71 to 3.11 Å and 3 Gd (1 at 2.92, 1 at 3.16 and 1 at 3.21 Å)", "B": "1 B at 1.80 Å, 5 Ru at 2.13 to 2.28 Å and 3 Gd (1 at 2.97, 1 at 3.01 and 1 at 3.19 Å)"}, "lowest_mixture_of_other_formulas": [{"formula": "GdRu2B2", "space_group": "Fddd", "share_of_atoms": 0.556, "formation_energy_eV_per_atom": -0.588, "structure_is_from": "the Materials Project"}, {"formula": "RuB", "space_group": "P-6m2", "share_of_atoms": 0.444, "formation_energy_eV_per_atom": -0.356, "structure_is_by_analogy": true}], "energy_above_that_mixture_meV_per_atom": -25}, "structure": {"origin_choice": 2, "cell": {"a": 7.464, "c": 15.02}, "sites": [["Gd", "8b", 0, 0.25, 0.125], ["Ru", "32g", 0.1153, 0.1027, 0.4366], ["B", "32g", 0.1419, 0.0831, 0.2936]], "relaxed_in": "r²SCAN", "before_relaxation": {"source": "a calculated one from the Open Quantum Materials Database", "space_group": "I4_1/acd", "origin_choice": 2, "cell": {"a": 7.503, "c": 15.058}, "sites": [["Gd", "8b", 0, 0.25, 0.125], ["Ru", "32g", 0.1154, 0.1026, 0.4367], ["B", "32g", 0.1411, 0.082, 0.2931]]}}, "notes_on_the_results": {"notes": ["Another structure of this formula, one built by analogy with a form of LaRu₄B₄, in space group P4_2/n, lies 4 meV per atom below the crystal, which counts as a tie, and its volume is about 6% larger.", "The relaxed crystal is itself among the listed phases, one built by analogy with a form of TbRu₄B₄.", "The magnetic order is undecided, since the lowest states are too close to rank with confidence."]}, "run_times": {"relaxation_and_ground_state": ["The learned potential PET-OMat, first guess at the structure, which DFT may not use (36 atoms): 10 s on 4 vCPUs (Intel Xeon).", "r²SCAN single point (36 atoms, 3×3×3 k-mesh, spin-polarised): 32 s on 4 vCPUs (AMD EPYC).", "r²SCAN single point, 13 runs (spin-polarised): from 13 s (36 atoms, 75 k-points, light settings) to 95 s (36 atoms, 245 k-points) on 16 vCPUs (AMD EPYC), summing to 10 min.", "r²SCAN relaxation (36 atoms, 5×5×5 k-mesh, spin-polarised, 6 steps): 39 s on 16 vCPUs (AMD EPYC).", "r²SCAN single point with band energies (36 atoms, 245 k-points, bands at 110 k-points, spin-polarised): 1.9 min on 16 vCPUs (AMD EPYC).", "Together these used 3.4 vCPU-hours."]}}